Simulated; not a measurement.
{"material": "amorphous SiO₂/largely crystalline HfO₂ with an oxide layer of 75% Y and 25% Rb", "family": "dipole layers between amorphous silica and largely crystalline hafnia", "design": {"dopant": "Y", "codopant": "Rb", "share": 25}, "added_cations_1e14_per_cm2": {"Rb": 1.81, "Y": 5.44}, "method": "Learned potentials made this structure. NEP89 quenched the two films, and PET-MAD relaxed them, and then, with every mass set to 25 u, melted the middle of the stack at 5000 K, held it at 3200 K for 4.5 ps, cooled it to 1400 K in 9 ps and then to 100 K, and relaxed it. r²SCAN at 500 eV (PAW, Γ point, dipole correction) then relaxed it for up to 12 steps, towards 0.12 eV/Å. Atoms tagged 0 stayed where the potentials put them, and those tagged 2 moved as one body. The undoped stacks' and crystalline oxides' values were calculated beforehand in the DFT code, with the same PAW files. A threshold shift is the vacuum step of a blank, which is the same stack with a layer of HfO₂, less this stack's.", "check_against_measurements": "This method missed its check: for six elements, differences between mean shifts were 0.32 V off, where 0.25 was allowed and predicting no change gives 0.44. That supports a large change's direction, and not its size. The other quantities are unchecked. No measured shift was compared for Rb. Measured with Y alone, in other stacks: −0.14 V for 0.1 nm of its oxide, and −0.22 V for 0.7 nm (Zheng et al., IEEE Transactions on Electron Devices, 2022).", "limits": "There is no silicon channel, gate metal or fixed charge, and the layer was put at the interface by hand. The potentials have no explicit long-range electrostatics. PET-MAD's energies favour large dipoles more than r²SCAN's do, so it probably exaggerates differences between layers. The slab's free faces can set its gap. The melt's height is fixed by an assumed volume for each oxide, which the added thickness mostly repeats.", "note": "This is one small glass. Its step scatters from glass to glass by 0.6 to 1.2 V, depending on the layer, so only the mean of many is a prediction. A state's shares are as the DFT code divides it among the atoms, and another division would give other shares.", "zero_of_the_shifts": "The blank only adds HfO₂ to HfO₂, which should shift nothing, yet its vacuum step lies 0.26 ± 0.05 V from that of the stack with no layer, for an unknown cause. So the zero of these shifts is unsure by about that much, and those from the blank were mostly more negative than the measured ones.", "threshold_shift_of_all_cells_V": {"mean": -1.014, "standard_error": 0.09, "cells": 125, "mean_from_the_stack_with_no_layer": -0.749}, "r2SCAN": {"vacuum_step_hafnia_less_silica_eV": 0.539, "slab_gap_eV": 3.693, "highest_filled_state_shares": {"Si": 0.02, "O": 0.95, "Hf": 0.01, "Y": 0.02, "Rb": 0.0}, "lowest_empty_state_shares": {"Si": 0.23, "O": 0.71, "Hf": 0.0, "Y": 0.02, "Rb": 0.05}, "threshold_shift_V": -2.681, "largest_force_left_eV_per_angstrom": 0.086, "dopants": {"Rb": {"effective_coordination_number": 6.37, "oxygen_bond_angstrom": 2.976, "share_of_its_oxygens_on_Si": 1.0, "share_of_its_oxygens_on_Hf": 0.0}, "Y": {"effective_coordination_number": 5.22, "oxygen_bond_angstrom": 2.251, "share_of_its_oxygens_on_Si": 0.46, "share_of_its_oxygens_on_Hf": 0.58}}, "Si_O_Si_bridges": 42, "oxygens_on_one_Si": 12, "O_O_bonds": 0}, "structure_from_the_learned_potentials": {"cell_angstrom": [10.5, 10.5, 29.0], "elements": "Si Si O O O Si O Si Si O O Si O O Si O O O O O O Si O O Si Si Si Si O O O Si O O O O Si O Si O O O O O Si O O O Si O O Si O Si O O Si O O O Si O Si O O O O O Si O Si O Hf O Hf O O O O O O O O O Hf Hf Hf Hf O O O O O O O Hf Hf Hf O O O O O Hf Hf O O O O Hf O Hf O O O Hf O Hf Hf O Hf O O Hf O O O O Hf Hf Hf O Hf O O O O O Hf O Hf O O O O Y O O O Rb O Y O O Y O Rb Y Y O Y O", "tags": "110100111011100001001011010000100110001000000011011111000101111100111011111111111121212121222112112221222221222212122122121212212121112121111222111111111111111111", "positions_angstrom": [[7.852, 6.04, 13.698], [5.845, 7.604, 9.382], [6.332, 1.3, 5.018], [5.133, 10.313, 13.875], [5.314, 8.679, 8.226], [4.929, 1.329, 5.872], [2.785, 2.213, 10.137], [7.044, 3.322, 10.032], [9.683, 9.305, 14.622], [9.841, 3.925, 6.746], [6.539, 4.45, 11.008], [9.142, 1.32, 11.414], [0.884, 3.854, 11.173], [1.359, 10.039, 5.265], [8.41, 9.022, 7.212], [3.289, 8.158, 5.445], [5.456, 6.79, 6.242], [8.526, 10.319, 11.188], [3.045, 9.826, 7.458], [9.927, 9.384, 6.783], [4.579, 6.696, 9.859], [8.284, 3.799, 7.207], [0.206, 1.344, 10.797], [8.111, 2.252, 10.616], [10.483, 0.13, 5.91], [10.119, 7.217, 12.279], [7.74, 1.018, 5.793], [6.879, 6.454, 6.936], [4.402, 2.863, 5.952], [0.426, 1.409, 6.78], [8.957, 1.684, 15.554], [3.821, 6.833, 6.224], [3.861, 0.31, 5.182], [5.831, 2.54, 14.018], [6.475, 6.719, 13.115], [8.003, 7.577, 6.607], [0.567, 2.962, 7.172], [3.082, 6.84, 7.703], [1.169, 2.548, 10.241], [7.867, 2.301, 6.779], [8.279, 9.181, 8.804], [9.19, 0.723, 5.039], [6.716, 6.516, 8.555], [3.444, 5.372, 5.598], [4.472, 10.071, 8.231], [1.948, 3.514, 6.597], [3.349, 1.811, 14.153], [4.288, 0.144, 9.73], [2.856, 9.693, 5.828], [1.003, 6.474, 11.817], [5.625, 2.479, 9.624], [3.55, 5.842, 8.912], [6.735, 8.297, 10.556], [4.798, 1.366, 13.589], [8.104, 3.951, 8.799], [0.556, 2.949, 8.79], [3.469, 4.04, 6.548], [10.436, 8.22, 13.508], [7.447, 10.14, 6.574], [9.092, 6.05, 12.634], [10.036, 1.654, 14.39], [8.182, 9.523, 14.147], [1.874, 5.129, 11.43], [7.471, 4.512, 13.944], [3.98, 4.497, 8.053], [5.157, 0.792, 7.406], [2.335, 5.486, 9.881], [0.16, 0.112, 14.365], [4.372, 1.683, 10.343], [7.414, 4.981, 6.511], [8.254, 8.949, 10.424], [9.453, 7.946, 10.927], [7.779, 6.619, 19.863], [5.532, 7.643, 16.279], [7.546, 1.062, 19.743], [8.8, 4.504, 16.805], [7.617, 10.097, 18.14], [3.637, 7.61, 18.152], [9.235, 1.752, 12.932], [3.976, 2.574, 18.344], [4.24, 5.362, 14.642], [9.276, 2.565, 20.291], [2.337, 9.551, 23.973], [5.843, 7.553, 20.063], [2.334, 2.867, 22.448], [2.233, 3.893, 18.523], [5.834, 8.116, 22.453], [9.431, 9.224, 18.355], [4.085, 6.713, 21.967], [5.803, 2.571, 20.327], [9.336, 9.547, 23.978], [7.584, 9.235, 22.16], [2.334, 1.491, 23.92], [9.4, 7.958, 20.289], [0.552, 2.7, 18.368], [4.087, 0.202, 23.545], [2.246, 9.189, 18.668], [9.281, 3.899, 18.65], [2.335, 6.742, 23.923], [0.585, 9.234, 22.157], [0.588, 6.714, 21.966], [0.605, 7.805, 18.252], [0.585, 3.985, 22.155], [5.835, 2.868, 22.448], [7.586, 0.2, 23.546], [2.333, 4.3, 23.974], [7.583, 6.715, 21.967], [0.448, 5.194, 18.192], [4.084, 1.464, 21.964], [7.585, 5.451, 23.546], [0.587, 1.463, 21.962], [9.335, 2.867, 22.447], [7.225, 4.871, 19.182], [5.836, 4.296, 23.977], [2.28, 5.345, 19.979], [4.085, 5.451, 23.548], [7.586, 1.463, 21.963], [4.528, 5.824, 16.502], [0.586, 5.45, 23.545], [9.336, 6.738, 23.92], [0.568, 1.269, 19.823], [4.085, 3.985, 22.159], [2.289, 7.909, 20.333], [9.335, 8.117, 22.452], [2.293, 0.065, 20.163], [4.088, 9.237, 22.156], [9.335, 1.487, 23.916], [9.418, 5.366, 20.134], [2.336, 8.118, 22.45], [4.04, 1.156, 19.81], [0.586, 0.202, 23.544], [3.887, 10.256, 18.181], [3.913, 6.613, 19.864], [9.346, 0.084, 19.938], [5.834, 9.545, 23.982], [5.785, 0.053, 19.925], [9.336, 4.298, 23.975], [2.308, 2.607, 20.302], [5.807, 3.606, 18.551], [0.667, 10.391, 18.208], [0.568, 6.505, 19.818], [5.836, 1.485, 23.915], [7.586, 3.985, 22.158], [5.832, 6.736, 23.922], [4.645, 1.586, 11.911], [2.542, 3.708, 14.609], [4.491, 5.166, 18.669], [9.828, 8.798, 16.164], [3.029, 4.699, 12.43], [10.173, 6.058, 8.921], [0.621, 2.834, 14.454], [6.345, 8.545, 14.412], [7.501, 2.425, 18.181], [5.828, 4.318, 16.636], [9.65, 6.511, 16.619], [2.748, 4.609, 16.684], [2.25, 10.095, 12.698], [7.455, 3.13, 15.611], [5.691, 8.984, 18.173], [8.258, 6.867, 14.999], [5.465, 4.601, 12.916], [8.251, 7.414, 18.066]]}, "structure_after_r2SCAN": {"cell_angstrom": [10.5, 10.5, 29.0], "elements": "Si Si O O O Si O Si Si O O Si O O Si O O O O O O Si O O Si Si Si Si O O O Si O O O O Si O Si O O O O O Si O O O Si O O Si O Si O O Si O O O Si O Si O O O O O Si O Si O Hf O Hf O O O O O O O O O Hf Hf Hf Hf O O O O O O O Hf Hf Hf O O O O O Hf Hf O O O O Hf O Hf O O O Hf O Hf Hf O Hf O O Hf O O O O Hf Hf Hf O Hf O O O O O Hf O Hf O O O O Y O O O Rb O Y O O Y O Rb Y Y O Y O", "tags": "110100111011100001001011010000100110001000000011011111000101111100111011111111111121212121222112112221222221222212122122121212212121112121111222111111111111111111", "positions_angstrom": [[7.763, 6.015, 13.604], [5.839, 7.599, 9.383], [6.332, 1.3, 5.018], [5.115, 10.304, 13.844], [5.314, 8.679, 8.226], [4.929, 1.329, 5.872], [2.765, 2.212, 10.126], [7.01, 3.321, 10.022], [9.579, 9.307, 14.546], [9.841, 3.925, 6.746], [6.482, 4.462, 10.964], [9.118, 1.332, 11.389], [0.843, 3.85, 11.149], [1.359, 10.039, 5.265], [8.41, 9.022, 7.212], [3.289, 8.158, 5.445], [5.456, 6.79, 6.242], [8.504, 10.341, 11.15], [3.045, 9.826, 7.458], [9.927, 9.384, 6.783], [4.568, 6.695, 9.854], [8.284, 3.799, 7.207], [0.181, 1.336, 10.778], [8.09, 2.264, 10.588], [10.483, 0.13, 5.91], [10.077, 7.206, 12.272], [7.74, 1.018, 5.793], [6.879, 6.454, 6.936], [4.402, 2.863, 5.952], [0.426, 1.409, 6.78], [8.866, 1.71, 15.503], [3.821, 6.833, 6.224], [3.861, 0.31, 5.182], [5.692, 2.562, 14.012], [6.384, 6.688, 13.02], [8.003, 7.577, 6.607], [0.567, 2.962, 7.172], [3.082, 6.84, 7.703], [1.153, 2.532, 10.241], [7.867, 2.301, 6.779], [8.279, 9.181, 8.804], [9.19, 0.723, 5.039], [6.716, 6.516, 8.555], [3.444, 5.372, 5.598], [4.472, 10.071, 8.231], [1.948, 3.514, 6.597], [3.246, 1.712, 14.091], [4.267, 0.136, 9.723], [2.856, 9.693, 5.828], [0.962, 6.45, 11.81], [5.601, 2.463, 9.605], [3.536, 5.842, 8.911], [6.727, 8.301, 10.551], [4.726, 1.344, 13.564], [8.104, 3.951, 8.799], [0.556, 2.949, 8.79], [3.469, 4.04, 6.548], [10.403, 8.189, 13.508], [7.447, 10.14, 6.574], [9.031, 6.038, 12.566], [9.961, 1.665, 14.361], [8.116, 9.498, 13.954], [1.839, 5.114, 11.408], [7.393, 4.492, 13.871], [3.98, 4.497, 8.053], [5.157, 0.792, 7.406], [2.306, 5.494, 9.864], [0.064, 0.111, 14.318], [4.348, 1.674, 10.333], [7.414, 4.981, 6.511], [8.242, 8.959, 10.423], [9.445, 7.965, 10.924], [7.513, 6.603, 19.749], [5.366, 7.656, 16.194], [7.278, 1.068, 19.631], [8.576, 4.537, 16.714], [7.359, 10.1, 18.024], [3.381, 7.596, 18.008], [9.185, 1.786, 12.896], [3.709, 2.588, 18.222], [4.088, 5.409, 14.565], [8.993, 2.552, 20.164], [2.06, 9.532, 23.853], [5.584, 7.55, 19.937], [2.057, 2.848, 22.327], [1.966, 3.882, 18.424], [5.557, 8.097, 22.333], [9.162, 9.222, 18.285], [3.808, 6.693, 21.847], [5.541, 2.558, 20.193], [9.059, 9.528, 23.858], [7.307, 9.215, 22.04], [2.057, 1.472, 23.8], [9.13, 7.948, 20.17], [0.292, 2.695, 18.265], [3.81, 0.182, 23.424], [1.98, 9.194, 18.543], [9.024, 3.907, 18.561], [2.058, 6.722, 23.802], [0.308, 9.215, 22.037], [0.311, 6.694, 21.846], [0.347, 7.794, 18.146], [0.308, 3.965, 22.034], [5.558, 2.848, 22.327], [7.309, 0.181, 23.426], [2.056, 4.28, 23.854], [7.306, 6.695, 21.846], [0.203, 5.188, 18.102], [3.807, 1.444, 21.843], [7.308, 5.432, 23.426], [0.31, 1.443, 21.842], [9.058, 2.847, 22.327], [6.988, 4.848, 19.072], [5.559, 4.276, 23.856], [2.043, 5.343, 19.849], [3.808, 5.432, 23.428], [7.309, 1.443, 21.843], [4.331, 5.865, 16.439], [0.309, 5.431, 23.425], [9.058, 6.718, 23.8], [0.297, 1.258, 19.712], [3.808, 3.966, 22.039], [2.028, 7.908, 20.204], [9.058, 8.097, 22.331], [2.028, 0.059, 20.044], [3.811, 9.218, 22.036], [9.058, 1.467, 23.796], [9.164, 5.367, 20.03], [2.059, 8.098, 22.33], [3.771, 1.158, 19.688], [0.309, 0.182, 23.423], [3.616, 10.262, 18.058], [3.657, 6.624, 19.747], [9.068, 0.076, 19.846], [5.557, 9.526, 23.861], [5.516, 0.048, 19.808], [9.059, 4.278, 23.854], [2.041, 2.601, 20.176], [5.557, 3.6, 18.426], [0.39, 10.387, 18.112], [0.32, 6.5, 19.722], [5.559, 1.466, 23.794], [7.309, 3.966, 22.037], [5.555, 6.717, 23.802], [4.628, 1.57, 11.889], [2.498, 3.644, 14.585], [4.309, 5.195, 18.577], [9.627, 8.813, 16.086], [3.006, 4.646, 12.363], [10.064, 5.952, 9.069], [0.572, 2.819, 14.409], [6.296, 8.503, 14.366], [7.247, 2.417, 18.036], [5.607, 4.321, 16.52], [9.468, 6.523, 16.565], [2.547, 4.645, 16.598], [2.258, 9.916, 12.834], [7.308, 3.118, 15.58], [5.429, 9.002, 18.079], [8.132, 6.881, 14.887], [5.367, 4.606, 12.889], [8.003, 7.405, 17.957]]}, "run_times": ["melt and quench of 2 cells with the learned potential PET-MAD, 64 runs (162 atoms): 2,376 to 4,956 s each on 4 vCPUs (AMD EPYC, Intel Xeon).", "r²SCAN relaxation, 126 runs (162 atoms): 130 to 880 s each on 16 vCPUs (AMD EPYC, Intel Xeon).", "HSE06 single point, 4 runs (162 atoms): 788 to 1,684 s each on 16 vCPUs (Intel Xeon)."]}